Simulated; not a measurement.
{"step": "cyclo[CCCH2CH2CHCHCHCH2]* → cyclo[CCCH2CH2CCHCHCH2]* + H*", "face": "Rh(211)", "about": "Part of a network of reactions for the thermal atomic layer deposition of Rh on itself. The slab was cut from the crystal at rev-vdW-DF2's lattice (a = 3.811 Å), and is 8.4 Å thick, with its lowest 50% of atoms held. It has (111) terraces three atoms wide, between (100) steps. In rev-vdW-DF2's tests of this slab with Cl, CO and an adatom, a finer k-mesh than the energies' moved an energy of adsorption by up to 0.02 eV (1.3%), a wider cell (where the site was the same) by 0.006 eV (0.4%), and more held layers by 0.03 eV (1.7%), where the percentages are of those energies' mean size. The clean slab has no moment in rev-vdW-DF2, but r²SCAN+rVV10 has a magnetic state that is 2 meV an atom lower, which isn't used.", "method": "Plane-wave PAW DFT in our DFT code. rev-vdW-DF2 made the structures and vibrations, from starts that learned potentials proposed, and r²SCAN+rVV10, optB88-vdW and RPBE are single points on those structures. optB88-vdW is close kin to rev-vdW-DF2, so their agreement shows little, and RPBE has no dispersion, so it binds large fragments too weakly. A star marks what is adsorbed. Each fragment is alone in its cell on a clean face, where a film that grows is crowded and rough. Energies are electronic, with no zero-point energy unless they say so. The slab is Rh72, with its lowest 36 atoms held, in a cell of 1.07 nm² by 25 Å, with a dipole correction. Its k-mesh is 2×2 shifted for structures and 3×3 for energies, which are extrapolated from a Gaussian smearing of 0.2 eV. Each energy had a search for lower electronic states. rev-vdW-DF2's also tested for a magnet, and the other methods have spin only where it found one. Wavenumbers are with the slab held still, so by the reduced mass the stretch of a bond to one of its atoms is too low, by up to about half where that atom is much the lighter. Reactants and products are each at their lowest found, and apart, from runs that aren't among those timed here. Atoms count as bonded within 1.22 times the sum of their covalent radii plus 0.1 Å, and hollows of different stacking aren't told apart.", "search": "The learned potential PET-MAD began 18 scans and 40 guesses with the bonds half made, and refined the lowest, which it also tried at 24 other places. Another learned potential climbed from 32 copies of the lowest tops. DFT tried 2 of the lowest paths, and a lower one may exist. Moves between sites and conformers are taken to be faster than the step. One calculator jumped between all these structures, which is the likely cause of any warning on its trajectory's energy.", "known_errors": ["Against 15 barriers of small molecules on Ru, Rh, Ir and NiAl, derived from measurements (three are those of functionals that match molecular beams, one of them RPBE), the mean absolute error was 0.41 eV (46% of the mean size) in rev-vdW-DF2, 0.50 (55%) in r²SCAN+rVV10, 0.35 (39%) in optB88-vdW and 0.16 (18%) in RPBE. On average rev-vdW-DF2 put the 7 from the gas 0.56 eV (77%) too low, the 5 splittings on the surface 0.29 eV (31%) too low and the 3 recombinations 0.28 eV (22%) too high. In rev-vdW-DF2, 29 differences between them of over 0.2 eV (0.87 on average) were 58% off, and 86% had the right sign. So rev-vdW-DF2 missed our pass mark (0.2 eV and 25%, with differences under 50% off and 85% right in sign). RPBE met it. Trends between faces are barely tested. No measured case had a halogen, a precursor or a large ligand, or was on Mo or a silicide.", "A random 162 steps were searched again on PET-MAD alone, about three times as hard and from another seed. In rev-vdW-DF2 its top was over 0.1 eV lower (about 14% of a typical barrier) in 24, and that much higher in 11. Only 10 of the lower ones were converged saddles that lead to the products, and those were at most 0.5 eV lower.", "As a test of the program alone, VASP made r²SCAN+rVV10 single points on the same structures for 1099 steps of smaller fragments without spin. Its barriers differed from our DFT code's by a mean 0.004 eV (0.6% of their mean size), and by at most 0.03."], "outcome": "The top is a saddle that was converged on DFT's forces, with a negative curvature along its mode. DFT relaxations from its two sides gave the structures before and after it. Those could stop at 0.05 eV/Å, so either may be a shelf and no true minimum.", "top_above_the_reactants_eV": {"rev-vdW-DF2": 0.83, "r²SCAN+rVV10": 0.84, "optB88-vdW": 0.99, "RPBE": 1.23, "range": "0.40 eV, 41% of their mean size (0.16 eV without RPBE)"}, "reaction_energy_eV": {"rev-vdW-DF2": 0.28, "r²SCAN+rVV10": 0.26, "optB88-vdW": 0.42, "RPBE": 0.66, "range": "0.40 eV, 99% of their mean size (0.16 eV without RPBE)", "signs": "agree"}, "rates": {"about": "By transition-state theory, at kT/h over the highest in free energy of the top and the two sides, with no tunnelling, diffusion or count of equivalent paths. Where two fragments meet, a constant is per site, and is to be multiplied by both coverages. The adsorbate's atoms vibrate harmonically on a rigid slab, with imaginary modes and those under 50 cm⁻¹ raised to that, which understates the entropy of what is loosely bound.", "°C": [200, 300, 400], "forward": {"rev-vdW-DF2_zero_point_change_to_the_top_eV": -0.24, "rev-vdW-DF2_prefactor_over_the_top_at_300_°C_per_s": "5.3e+12", "log10_rate_constant_per_s": {"rev-vdW-DF2": [6.3, 7.5, 8.3], "r²SCAN+rVV10": [6.2, 7.5, 8.3], "optB88-vdW": [4.7, 6.1, 7.2], "RPBE": [2.1, 4.0, 5.4], "range": [4.2, 3.5, 2.9], "range_without_RPBE": [1.6, 1.4, 1.1]}}, "backward": {"rev-vdW-DF2_zero_point_change_to_the_top_eV": 0.0, "rev-vdW-DF2_prefactor_over_the_top_at_300_°C_per_s": "9.1e+12", "log10_rate_constant_per_s": {"rev-vdW-DF2": [7.1, 8.2, 8.9], "r²SCAN+rVV10": [6.8, 7.9, 8.7], "optB88-vdW": [6.9, 8.0, 8.8], "RPBE": [6.9, 8.0, 8.8], "range": [0.3, 0.3, 0.2], "range_without_RPBE": [0.3, 0.3, 0.2]}}}, "in_rev-vdW-DF2": {"apart": {"cyclo[CCCH2CH2CHCHCHCH2]*": "C to 2 Rh (×2); C to 1 Rh (×3)", "cyclo[CCCH2CH2CCHCHCH2]*": "C to 2 Rh (×3); C to 1 Rh (×2)", "H*": "H to 2 Rh"}, "along_the_path": {"before": {"eV_against_the_top_on_the_structures_mesh": -0.45, "parting_C9–H10_Å": 1.13, "bonded": "C to 2 Rh (×3); C to 1 Rh (×2); H to 1 Rh"}, "top": {"eV_against_the_top_on_the_structures_mesh": 0.0, "parting_C9–H10_Å": 1.62, "bonded": "C to 2 Rh (×4); H to 1 Rh; C to 1 Rh"}, "after": {"eV_against_the_top_on_the_structures_mesh": -0.58, "parting_C9–H10_Å": 2.96, "bonded": "C to 2 Rh (×4); H to 2 Rh; C to 1 Rh"}}, "at_the_top": {"bonds_to_the_slab_Å": {"C1–Rh(s)": [2.05, 2.09], "C2–Rh(s)": [2.1, 2.11], "C9–Rh(s)": [2.08, 2.13], "H10–Rh(s)": [1.64], "C11–Rh(s)": [2.18, 2.52], "C13–Rh(s)": [2.19]}, "own_bonds_Å": {"C1–C2": 1.44, "C2–C3": 1.51, "C3–C6": 1.56, "C6–C9": 1.53, "C9–C11": 1.47, "C11–C13": 1.47, "C1–C15": 1.52, "C13–C15": 1.53}, "bader_charge_e": -0.55, "bader_charges_e": {"C1": -0.21, "C2": -0.2, "C3": 0.04, "C6": 0.04, "C9": -0.17, "C11": -0.13, "C13": -0.07, "C15": 0.05}, "work_function_eV": {"clean": 5.15, "with_it": 4.4}, "d_band_centre_of_the_bonded_atoms_when_clean_eV": -1.73, "largest_move_of_a_slab_atom_Å": 0.16, "wavenumbers_cm-1": "812i 122 151 179 206 241 268 302 323 363 377 414 453 523 575 606 617 640 700 751 801 839 841 879 934 979 983 1022 1081 1129 1139 1170 1183 1215 1246 1256 1288 1298 1322 1389 1394 1428 1815 2687 2803 2860 2897 2915 2928 2958 2971", "structure_Å": "C1 0.00 0.00 0.60; C2 -1.14 0.87 0.67; C3 -1.32 1.73 1.91; H4 -2.38 2.04 2.00; H5 -1.11 1.09 2.79; C6 -0.47 3.03 1.99; H7 -0.31 3.28 3.06; H8 -1.11 3.85 1.60; C9 0.86 3.15 1.25; H10 1.24 4.65 1.74; C11 2.10 2.39 1.52; H12 2.90 2.93 2.11; C13 2.26 0.93 1.47; H14 3.13 0.60 2.05; C15 1.09 -0.04 1.66; H16 1.53 -1.06 1.67; H17 0.65 0.12 2.67; Rh(s) 0.63 -0.11 -1.35; Rh(s) -0.80 -1.84 0.00; Rh(s) -1.48 1.60 -1.27; Rh(s) -2.87 -0.15 0.02; Rh(s) 0.95 2.48 -0.72; Rh(s) 1.22 4.91 0.12; Rh(s) 3.43 3.24 0.03; Rh(s) 3.04 0.71 -0.56"}}, "run_times": ["a search for a fragment's poses with the learned potential PET-MAD (89 atoms): 586 s on 16 vCPUs (AMD EPYC).", "a search for a step's saddles with the learned potential PET-MAD (89 atoms): 909 s on 16 vCPUs (Intel Xeon).", "rev-vdW-DF2 search for a saddle and its ends in our DFT code, with the learned potential PET-MAD choosing the steps (89 atoms): 794 s on 16 vCPUs (AMD EPYC).", "rev-vdW-DF2 relaxation of a slab in our DFT code (72 atoms): 34 s on 16 vCPUs (AMD EPYC).", "rev-vdW-DF2 single point on a slab in our DFT code, with a search for lower electronic states, 3 runs (72 to 89 atoms): 25 to 527 s each on 16 vCPUs (AMD EPYC).", "r²SCAN+rVV10 single point on a slab in our DFT code, with a search for lower electronic states, 2 runs (72 to 89 atoms): 122 to 276 s each on 16 vCPUs (AMD EPYC, Intel Xeon).", "optB88-vdW single point on a slab in our DFT code, with a search for lower electronic states, 2 runs (72 to 89 atoms): 38 to 83 s each on 16 vCPUs (AMD EPYC, Intel Xeon).", "RPBE single point on a slab in our DFT code, with a search for lower electronic states, 2 runs (72 to 89 atoms): 29 to 119 s each on 16 vCPUs (AMD EPYC, Intel Xeon).", "searches for saddles and their ends with a learned potential, and not DFT (89 atoms): 25 s on one shared H100.", "rev-vdW-DF2 force constants of an adsorbate by finite differences in our DFT code, 3 runs (89 atoms): 632 to 2,255 s each on 16 vCPUs (AMD EPYC, Intel Xeon)."]}